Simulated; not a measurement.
{"formula": "LaAg3Se3", "space_group": "R-3", "property": "refractive index and optical absorption", "method": {"name": "r²SCAN+rVV10 by independent particles, moved to HSE06's gap, without excitons, local fields, phonons or spin–orbit coupling", "program": "dft", "known_error": "In our tests on 54 crystals with direct gaps over 1.2 eV, it missed the refractive index measured below the gap by 3% on average, while Abbe numbers were about a quarter too high, and absorption near the edge was often only half the measured."}, "notes": ["r²SCAN+rVV10 misplaces the f levels of La, so the transitions from or to them are unreliable.", "The onsets share the error of HSE06's gap. In our tests on 80 compounds of Cu or Ag, HSE06 missed the measured gap by 0.35 eV on average, and was usually too narrow.", "The remaining notes are on the crystal's structure and ground state.", "r²SCAN+rVV10 puts Cu's and Ag's filled d levels too high, so such a compound's gap is typically 0.6 to 1.1 eV too narrow, and can close."], "caution": "Some of these results are doubtful; see the notes after them.", "values": {"refractive_index_at_long_wavelengths": 2.78, "electronic_permittivity": 7.71, "refractive_index_at_589_nm": 3.18, "refractive_index_at_589_nm_by_polarisation": {"across c": 3.09, "along c": 3.37}, "birefringence_at_long_wavelengths": 0.069, "birefringence_at_589_nm": 0.282, "abbe_number": null, "onset_of_direct_absorption_at_1_per_μm_eV": 1.9, "onset_above_band_gap_eV": 0.07, "onset_of_direct_absorption_at_10_per_μm_eV": 2.96, "direct_absorption_at_589_nm_per_μm": 2.0, "efficiency_of_an_ideal_solar_cell_0.5_μm_thick_by_direct_absorption_percent": 23.3}, "structure": {"cell": {"a": 7.509, "c": 21.143}, "sites": [["Ag", "18f", 0.0031, 0.3497, 0.3731], ["La", "6c", 0, 0, 0.1664], ["Se", "18f", -0.0064, 0.3338, 0.9101]], "relaxed_in": "r²SCAN+rVV10", "starting_structure": "a calculated one, made by putting other elements into a structure from the Materials Project or the Crystallography Open Database and relaxing it with the learned potential PET-OMat"}, "ground_state": {"method": "r²SCAN+rVV10", "program": "dft", "energy_above_hull_meV_per_atom": 34, "magnetic_order": "none"}, "notes_on_the_results": {"notes": ["Every transition is moved up by 0.50 eV, which makes the least direct gap 1.83 eV, as in HSE06. That is also its band gap.", "The transition across r²SCAN+rVV10's least direct gap, at Γ, is allowed: its Kane energy 2|p|²/m is 3.02 eV, as a mean over polarisations (4.5 across c and 0.00 along c). That is summed over the 2 transitions within about 0.03 eV of the lowest.", "Some polarisation reaches 1 per μm at 1.86 eV, and at 2.11 eV all of them do, a spread of 0.25 eV. By axis, it is first reached at 1.86 eV across c and 2.11 eV along c.", "Up to 9 eV, the mean ε₂, smoothed, has peaks of 12 at 3.9 eV and 7.1 at 6.9 eV.", "Light of 589 nm lies above the direct gap, so the index there is the real part of a complex one, which we haven't tested and which can change fast with the wavelength. The mean index rises by 0.1694 from 656 to 486 nm, for an Abbe number of 12.9, which doesn't count, since the crystal absorbs at or near those wavelengths.", "Sunlight (AM1.5G) offers 18.9 mA/cm² above the band gap of 1.83 eV, of which a film 500 nm thick on a mirror, with no reflection at its front, absorbs 16.6. With only the radiative loss of a perfect absorber with that gap, a film's efficiency would be 23.3%.", "Spin–orbit coupling, which is left out, narrows the band gap by 0.09 eV, and may move the onsets by as much."]}, "run_times": {"this_property": ["HSE06 single point (14 atoms, 4×4×4 k-mesh): 84 s on 16 vCPUs (Intel Xeon).", "r²SCAN+rVV10 single point with independent-particle optics, 2 runs (14 atoms, 4×4×4 k-mesh): 51 s (1 k-point for the optics, 46 empty bands) and 39 min (88 empty bands) on 4 vCPUs (AMD EPYC).", "Together these used 3.0 vCPU-hours."]}}